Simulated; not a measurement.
{"formula": "Y2Pt3Zn", "space_group": "P6_3/mmc", "property": "relaxed structure and formation energy", "method": {"name": "r²SCAN", "program": "our DFT code", "known_error": "On alloys and other crystals with few anions or none in our tests, it missed measured formation enthalpies by 0.05 eV per atom and volumes by 1.5% on average. Its competing phases and elements may have used any of our builds. Put on one zero, their energies agreed within 0.13 meV per atom in nine of ten, but about one magnetic run in fifty ended in another state."}, "notes": ["A learned potential took the relaxation's first steps, and DFT finished it. No distortion of lower symmetry was looked for, except any that an order of spins or orbitals brings, so the crystal may be unstable against one.", "The values with spin–orbit coupling rest on a further run, with no atom moved. All the others leave it out. In our tests on six compounds, our DFT code and VASP differed by 0.01 eV per atom on average in the coupling's effect on the formation energy.", "The hull is built from a list of measured and predicted phases of these elements, in the same method. Most of those were relaxed by a learned potential and then loosely by DFT, which in a few left the potential's cell as it was.", "In our tests the cohesive energies of 22 transition metals missed by 0.4 eV per atom on average, and a compound carries its elements' errors in proportion.", "The states at the Fermi level are averaged over about 0.1 eV.", "The formation energy is relative to hcp Y (ferromagnetic in r²SCAN, unlike the real metal; the moments lower that metal by about 40 meV per Y atom), fcc Pt and hcp Zn.", "Our list of phases has no other structure of this formula, so none was compared."], "values": {"formation_energy_eV_per_atom": -1.119, "energy_above_hull_meV_per_atom": 38, "cohesive_energy_eV_per_atom": 5.58, "band_gap_eV": 0.0, "states_at_fermi_level_per_eV_per_atom": 0.47, "unenhanced_sommerfeld_coefficient_mJ_per_K2_per_mol_of_atoms": 1.11, "density_g_per_cm3": 12.47, "volume_Å3_per_atom": 18.38, "magnetic_order": "none", "formation_energy_with_spin_orbit_eV_per_atom": -1.104, "band_gap_with_spin_orbit_eV": 0.0, "states_at_fermi_level_with_spin_orbit_per_eV_per_atom": 0.48, "dimensions_of_bonding": 3, "is_polar": false, "nearest_neighbours_Å": {"Pt–Zn": 2.63, "Y–Pt": 3.02}, "neighbours": {"Y": "9 Pt (3 at 3.02 and 6 at 3.19 Å), 4 Y (1 at 3.18 and 3 at 3.34 Å) and 3 Zn at 3.23 Å", "Pt": "2 Zn at 2.63 Å, 4 Pt (2 at 2.75 and 2 at 2.78 Å) and 6 Y (2 at 3.02 and 4 at 3.19 Å) [icosahedron]", "Zn": "6 Pt at 2.63 Å and 6 Y at 3.23 Å [icosahedron]"}, "lowest_mixture_of_other_formulas": [{"formula": "Y6Pt13Zn4", "space_group": "Im-3m", "share_of_atoms": 0.548, "formation_energy_eV_per_atom": -1.118, "structure_is_by_analogy": true}, {"formula": "YPt", "space_group": "Pnma", "share_of_atoms": 0.238, "formation_energy_eV_per_atom": -1.351, "structure_is_from": "the Materials Project"}, {"formula": "YPtZn", "space_group": "Pnma", "share_of_atoms": 0.214, "formation_energy_eV_per_atom": -1.04, "structure_is_by_analogy": true}], "energy_above_that_mixture_meV_per_atom": 38}, "structure": {"cell": {"a": 5.534, "c": 8.315}, "sites": [["Y", "4f", "1/3", "2/3", 0.0586], ["Pt", "6h", 0.8323, 0.6646, 0.25], ["Zn", "2a", 0, 0, 0]], "relaxed_in": "r²SCAN", "before_relaxation": {"source": "a calculated one from the Alexandria database", "space_group": "P6_3/mmc", "cell": {"a": 5.56, "c": 8.412}, "sites": [["Y", "4f", "1/3", "2/3", 0.0582], ["Pt", "6h", 0.8321, 0.6642, 0.25], ["Zn", "2a", 0, 0, 0]]}}, "notes_on_the_results": {"notes": ["The relaxed crystal is itself among the listed phases, one from Alexandria.", "No lower state came from starting with parallel or opposed spins."]}, "run_times": {"relaxation_and_ground_state": ["The learned potential PET-MAD, first guess at the structure, which DFT may not use (12 atoms): 13 s on 4 vCPUs (AMD EPYC).", "Our DFT code, r²SCAN single point, 10 runs (12 atoms): from 6 s (245 k-points, light settings) to 24 s (245 k-points, spin-polarised, light settings) on 4 vCPUs (AMD EPYC), summing to 2.3 min.", "Our DFT code, r²SCAN single point, 2 runs (24 atoms, 120 k-points, spin-polarised, light settings): 19 to 22 s each on 16 vCPUs (AMD EPYC).", "Our DFT code, r²SCAN relaxation, 2 runs (12 atoms, 5 steps): 8 s (245 k-points) and 13 s (486 k-points) on 16 vCPUs (AMD EPYC).", "Our DFT code, r²SCAN single point with band energies (12 atoms, 245 k-points, bands at 95 k-points): 8 s on 16 vCPUs (AMD EPYC).", "Our DFT code, r²SCAN single point with density of states (12 atoms, 108 k-points, 864-point k-mesh for the density of states): 16 s on 4 vCPUs (AMD EPYC).", "Our DFT code, r²SCAN+SOC single point with density of states (12 atoms, 108 k-points, 864-point k-mesh for the density of states): 21 s on 16 vCPUs (AMD EPYC).", "Together these used 35 vCPU-minutes."]}}